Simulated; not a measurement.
{"formula": "KMnSnCl5", "space_group": "C2/c", "property": "Bader charges", "method": {"name": "r²SCAN+U+rVV10 (U = 1.7 eV on Mn), with Bader's analysis of the density", "program": "our DFT code", "known_error": "In our tests on over 100 crystals, our DFT code's and VASP's mean charges of an element differed by 0.01 e in the median, and by about 0.3 e at most, in perchlorates, where our DFT code's match a calculation with all the electrons."}, "notes": ["A Bader charge is not an oxidation state: in a salt it's usually smaller, and in an alloy it also counts how the atoms share the space.", "Our own script averages the atoms' charges, and gives any maximum of the density on a bond between two like atoms of a non-metal or metalloid to those atoms.", "The values leave out spin–orbit coupling.", "The remaining notes are on the crystal's structure and ground state.", "In our tests on five chlorides and bromides, the gap in r²SCAN with a U was up to 1.5 eV too narrow.", "r²SCAN+U+rVV10 can choose the wrong magnetic order, or give one to a crystal that really has none."], "structure": {"cell": {"a": 8.874, "b": 12.182, "c": 9.656, "beta": 112.6}, "sites": [["K", "4e", 0, 0.3548, 0.25], ["Mn", "4e", 0, 0.6828, 0.25], ["Sn", "4a", 0, 0, 0], ["Cl", "4e", 0, 0.1042, 0.25], ["Cl", "8f", 0.1335, 0.2073, 0.6305], ["Cl", "8f", 0.1695, 0.4338, 0.947]], "relaxed_in": "r²SCAN+U+rVV10 (U = 1.7 eV on Mn)", "starting_structure": "a calculated one from the Alexandria database"}, "values": {"mean_charges_e": {"K": 0.88, "Mn": 1.41, "Sn": 1.36, "Cl": -0.73}, "mean_basin_volumes_Å3": {"K": 22.8, "Mn": 14.3, "Sn": 22.4, "Cl": 35.7}}, "ground_state": {"method": "r²SCAN+U+rVV10", "program": "our DFT code", "energy_above_hull_meV_per_atom": 83, "magnetic_order": "antiferromagnetic"}, "run_times": {"this_property": ["Our DFT code, r²SCAN+U+rVV10 single point with Bader charges (16 atoms, 84 k-points, spin-polarised): 45 s on 16 vCPUs (AMD EPYC)."]}}